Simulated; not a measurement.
{"formula": "ScMnZn4", "space_group": "F-43m", "property": "altermagnetism and spin splitting", "method": {"name": "r²SCAN", "program": "dft", "known_error": "Its classing of a given order agreed with a second analysis for all 137 antiferromagnets in our tests, so it is as sure as the calculated order and structure."}, "notes": ["In the calculated order, spins are opposed in half of the Mn–Mn pairs at 5.07 Å and in all at 7.17 Å. The real crystal's pattern can be another.", "The remaining notes are on the crystal's structure and ground state.", "r²SCAN can give a metal moments that are too large, or that the real one lacks, and can choose the wrong order."], "caution": "The crystal's structure or ground state is in some doubt; see the notes after the results.", "values": {"is_altermagnet": false, "largest_spin_moment_within_a_sphere_μB": 3.94}, "structure": {"cell": {"a": 7.168}, "sites": [["Sc", "4a", 0, 0, 0], ["Mn", "4c", 0.25, 0.25, 0.25], ["Zn", "16e", 0.6249, 0.6249, 0.6249]], "relaxed_in": "r²SCAN", "starting_structure": "a calculated one from the Alexandria database"}, "ground_state": {"method": "r²SCAN", "program": "dft", "energy_above_hull_meV_per_atom": 24, "magnetic_order": "antiferromagnetic"}, "notes_on_the_results": {"notes": ["It isn't an altermagnet, since a translation takes one spin's atoms to the other's, which makes the two spins' bands the same at every k-point. None of the orders that were searched is one.", "The remaining notes are on the crystal's structure and ground state.", "In its magnetic order, a distortion strains the crystal by up to 0.5% and shifts atoms by up to 0.03 Å, which is averaged out in the structure that is given."]}}